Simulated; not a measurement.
{"material": "amorphous SiO₂/largely crystalline HfO₂ with an oxide layer of 75% Nb and 25% Zr", "family": "dipole layers between amorphous silica and largely crystalline hafnia", "design": {"dopant": "Nb", "codopant": "Zr", "share": 25}, "added_cations_1e14_per_cm2": {"Nb": 5.44, "Zr": 1.81}, "method": "Learned potentials made this structure. NEP89 quenched the two films, and PET-MAD relaxed them, and then, with every mass set to 25 u, melted the middle of the stack at 5000 K, held it at 3200 K for 4.5 ps, cooled it to 1400 K in 9 ps and then to 100 K, and relaxed it. r²SCAN at 500 eV (PAW, Γ point, dipole correction) then relaxed it for up to 12 steps, towards 0.12 eV/Å. Atoms tagged 0 stayed where the potentials put them, and those tagged 2 moved as one body. The undoped stacks' and crystalline oxides' values were calculated beforehand in the DFT code, with the same PAW files. A threshold shift is the vacuum step of a blank, which is the same stack with a layer of HfO₂, less this stack's.", "check_against_measurements": "This method missed its check: for six elements, differences between mean shifts were 0.32 V off, where 0.25 was allowed and predicting no change gives 0.44. That supports a large change's direction, and not its size. The other quantities are unchecked. No measured shift was compared for Nb. No measured shift was compared for Zr.", "limits": "There is no silicon channel, gate metal or fixed charge, and the layer was put at the interface by hand. The potentials have no explicit long-range electrostatics. PET-MAD's energies favour large dipoles more than r²SCAN's do, so it probably exaggerates differences between layers. The slab's free faces can set its gap. The melt's height is fixed by an assumed volume for each oxide, which the added thickness mostly repeats.", "note": "This is one small glass. Its step scatters from glass to glass by 0.6 to 1.2 V, depending on the layer, so only the mean of many is a prediction. A state's shares are as the DFT code divides it among the atoms, and another division would give other shares.", "zero_of_the_shifts": "The blank only adds HfO₂ to HfO₂, which should shift nothing, yet its vacuum step lies 0.26 ± 0.05 V from that of the stack with no layer, for an unknown cause. So the zero of these shifts is unsure by about that much, and those from the blank were mostly more negative than the measured ones. This layer's mean shift is negative from the blank and positive from the stack with no layer, so the calculation doesn't show which way it moves a threshold.", "threshold_shift_of_all_cells_V": {"mean": -0.156, "standard_error": 0.06, "cells": 126, "mean_from_the_stack_with_no_layer": 0.112}, "r2SCAN": {"vacuum_step_hafnia_less_silica_eV": -1.462, "slab_gap_eV": 3.354, "highest_filled_state_shares": {"O": 0.95, "Si": 0.0, "Hf": 0.05, "Nb": 0.0, "Zr": 0.0}, "lowest_empty_state_shares": {"O": 0.33, "Si": 0.0, "Hf": 0.03, "Nb": 0.63, "Zr": 0.02}, "threshold_shift_V": -0.465, "largest_force_left_eV_per_angstrom": 0.091, "dopants": {"Nb": {"effective_coordination_number": 4.86, "oxygen_bond_angstrom": 1.935, "share_of_its_oxygens_on_Si": 0.3, "share_of_its_oxygens_on_Hf": 0.44}, "Zr": {"effective_coordination_number": 5.0, "oxygen_bond_angstrom": 2.068, "share_of_its_oxygens_on_Si": 0.22, "share_of_its_oxygens_on_Hf": 0.22}}, "Si_O_Si_bridges": 43, "oxygens_on_one_Si": 10, "O_O_bonds": 0}, "structure_from_the_learned_potentials": {"cell_angstrom": [10.5, 10.5, 30.0], "elements": "O O O O Si O O Si Si Si O O Si O O O O Si Si O O O O O Si Si O Si O O O O O Si Si Si O Si Si Si Si O O O O O O Si O O O O O O O O O O Si Si Si O O Si O O Si O O O Si O O O O O Hf O O Hf O O O O Hf O O O O O O O Hf O Hf O Hf O O Hf O O Hf Hf Hf Hf O Hf Hf O O Hf O O Hf O O O O O O Hf Hf O Hf O O O O O Hf Hf Hf O O Hf O Hf O O Hf O O O O O Nb Nb Zr O Nb O O O O O O Nb O Zr O O O O O O O Nb O O Nb", "tags": "101101000001100010010001011001010111111110001101100101011110111010010001211112222122122111112211122211121112211212122121211121121212222212211222111111111111111111111111111", "positions_angstrom": [[2.561, 6.84, 10.344], [8.428, 9.501, 7.598], [1.197, 2.677, 9.801], [4.812, 1.005, 17.01], [6.46, 1.243, 6.122], [8.993, 5.257, 12.908], [7.334, 5.438, 5.839], [0.918, 10.482, 6.636], [5.293, 10.36, 8.367], [8.407, 6.592, 6.297], [3.147, 2.494, 6.205], [0.837, 3.777, 12.38], [6.519, 8.214, 11.351], [2.041, 4.934, 6.175], [6.105, 4.55, 8.088], [6.341, 0.931, 7.714], [5.245, 0.126, 9.945], [0.314, 2.493, 8.449], [7.405, 8.448, 8.294], [1.754, 10.003, 10.379], [0.814, 1.424, 7.358], [8.409, 8.034, 5.467], [5.873, 8.886, 7.905], [4.739, 5.28, 10.196], [0.693, 5.272, 7.043], [5.881, 1.47, 10.63], [3.514, 6.285, 15.241], [3.574, 0.929, 6.25], [9.287, 2.164, 8.842], [5.283, 2.748, 9.85], [3.861, 0.274, 7.726], [5.44, 1.546, 12.17], [2.281, 0.068, 5.738], [0.534, 9.469, 9.441], [8.841, 8.452, 15.629], [0.032, 5.253, 12.363], [3.781, 5.916, 12.451], [1.043, 6.613, 9.826], [9.027, 1.255, 10.164], [7.868, 6.291, 13.542], [2.085, 10.438, 11.909], [7.872, 6.982, 7.789], [10.147, 10.115, 5.687], [5.003, 0.852, 5.452], [6.28, 9.468, 12.364], [0.195, 7.976, 9.889], [0.218, 3.897, 7.708], [0.434, 10.351, 14.426], [2.048, 1.567, 11.962], [9.927, 5.966, 6.272], [1.153, 6.205, 8.27], [5.032, 7.717, 10.912], [7.592, 0.254, 5.461], [10.322, 4.114, 17.051], [3.555, 4.084, 8.216], [7.48, 1.303, 10.519], [1.008, 6.044, 13.348], [4.318, 3.934, 14.53], [0.854, 2.479, 11.389], [6.264, 4.364, 6.457], [4.012, 6.481, 10.969], [9.716, 10.334, 9.813], [0.166, 5.628, 10.78], [4.898, 4.13, 9.129], [9.859, 1.848, 11.439], [6.743, 2.852, 6.007], [3.355, 4.049, 6.59], [1.52, 9.65, 15.49], [0.94, 9.397, 7.84], [4.732, 4.597, 5.901], [8.635, 9.6, 5.989], [7.374, 8.463, 9.953], [4.586, 9.534, 22.733], [5.772, 2.555, 18.935], [8.632, 9.557, 19.035], [3.253, 2.485, 18.937], [9.653, 4.274, 19.225], [7.354, 0.787, 24.492], [2.056, 9.532, 22.527], [0.814, 2.534, 24.115], [7.354, 7.79, 24.504], [0.628, 7.739, 20.573], [7.354, 4.283, 24.499], [4.911, 4.288, 24.541], [4.548, 0.844, 19.123], [4.911, 7.782, 24.544], [4.59, 2.536, 22.728], [8.416, 7.774, 20.884], [8.464, 0.83, 20.892], [8.446, 4.289, 20.893], [3.198, 4.313, 20.852], [3.409, 9.65, 19.059], [6.059, 2.534, 24.121], [9.833, 9.533, 22.736], [4.545, 4.151, 19.182], [8.501, 2.567, 18.983], [7.086, 2.547, 20.461], [4.912, 0.786, 24.544], [7.305, 6.043, 22.543], [6.058, 9.534, 24.125], [0.763, 9.268, 18.561], [5.85, 9.588, 18.4], [9.686, 0.851, 19.191], [0.809, 6.034, 24.117], [1.866, 2.484, 20.397], [1.938, 9.451, 20.393], [3.208, 0.835, 20.897], [3.471, 7.784, 23.012], [6.054, 6.035, 24.125], [0.645, 4.293, 20.595], [0.72, 0.646, 20.487], [8.718, 7.786, 23.026], [0.415, 6.066, 18.677], [7.304, 9.536, 22.539], [6.928, 6.068, 20.459], [4.588, 6.036, 22.724], [10.166, 4.288, 24.546], [1.041, 6.676, 16.032], [2.108, 7.787, 24.491], [5.949, 0.701, 20.593], [9.834, 6.038, 22.731], [1.84, 5.994, 20.373], [7.125, 9.558, 20.406], [3.192, 7.61, 20.619], [3.474, 4.285, 23.009], [3.809, 1.251, 14.378], [8.379, 6.023, 18.983], [2.061, 2.537, 22.527], [5.95, 4.259, 20.738], [2.108, 4.281, 24.484], [4.636, 7.92, 18.759], [3.476, 0.784, 23.01], [8.722, 4.286, 23.024], [10.167, 0.786, 24.544], [9.837, 2.538, 22.732], [0.813, 9.532, 24.116], [2.873, 7.784, 17.532], [8.724, 0.786, 23.021], [2.107, 0.782, 24.48], [2.121, 1.536, 16.786], [9.609, 7.739, 19.185], [2.058, 6.041, 22.531], [10.165, 7.782, 24.548], [7.31, 2.54, 22.538], [9.546, 9.623, 14.761], [6.421, 0.671, 14.822], [5.198, 5.624, 15.745], [1.442, 5.232, 17.052], [2.75, 5.1, 13.848], [0.908, 9.973, 12.938], [5.897, 10.044, 16.174], [8.648, 7.219, 14.618], [0.514, 2.523, 18.805], [4.874, 4.198, 17.007], [5.293, 6.022, 19.172], [2.02, 3.9, 15.777], [6.659, 5.63, 14.448], [1.325, 8.456, 16.894], [7.47, 8.989, 16.244], [3.815, 2.479, 15.886], [9.752, 8.077, 16.954], [5.438, 7.035, 16.902], [7.273, 7.082, 12.259], [3.512, 9.901, 12.408], [9.809, 0.919, 17.134], [4.795, 9.229, 15.004], [2.715, 5.227, 18.492], [5.025, 0.119, 13.377], [5.928, 7.956, 20.448], [0.346, 1.454, 14.732], [0.471, 2.19, 16.533]]}, "structure_after_r2SCAN": {"cell_angstrom": [10.5, 10.5, 30.0], "elements": "O O O O Si O O Si Si Si O O Si O O O O Si Si O O O O O Si Si O Si O O O O O Si Si Si O Si Si Si Si O O O O O O Si O O O O O O O O O O Si Si Si O O Si O O Si O O O Si O O O O O Hf O O Hf O O O O Hf O O O O O O O Hf O Hf O Hf O O Hf O O Hf Hf Hf Hf O Hf Hf O O Hf O O Hf O O O O O O Hf Hf O Hf O O O O O Hf Hf Hf O O Hf O Hf O O Hf O O O O O Nb Nb Zr O Nb O O O O O O Nb O Zr O O O O O O O Nb O O Nb", "tags": "101101000001100010010001011001010111111110001101100101011110111010010001211112222122122111112211122211121112211212122121211121121212222212211222111111111111111111111111111", "positions_angstrom": [[2.594, 6.805, 10.373], [8.428, 9.501, 7.598], [1.236, 2.644, 9.776], [4.908, 0.811, 16.823], [6.46, 1.243, 6.122], [9.069, 5.085, 12.798], [7.334, 5.438, 5.839], [0.918, 10.482, 6.636], [5.293, 10.36, 8.367], [8.407, 6.592, 6.297], [3.147, 2.494, 6.205], [0.993, 3.727, 12.328], [6.596, 8.115, 11.294], [2.041, 4.934, 6.175], [6.105, 4.55, 8.088], [6.341, 0.931, 7.714], [5.268, 0.12, 9.942], [0.314, 2.493, 8.449], [7.405, 8.448, 8.294], [1.858, 9.977, 10.273], [0.814, 1.424, 7.358], [8.409, 8.034, 5.467], [5.873, 8.886, 7.905], [4.694, 5.19, 10.279], [0.693, 5.272, 7.043], [5.927, 1.465, 10.594], [3.365, 5.894, 15.35], [3.574, 0.929, 6.25], [9.287, 2.164, 8.842], [5.318, 2.736, 9.82], [3.861, 0.274, 7.726], [5.52, 1.511, 12.144], [2.281, 0.068, 5.738], [0.574, 9.448, 9.434], [8.958, 8.319, 15.423], [0.108, 5.173, 12.284], [3.866, 6.004, 12.541], [1.084, 6.598, 9.822], [9.067, 1.241, 10.162], [7.961, 6.145, 13.411], [2.198, 10.358, 11.809], [7.872, 6.982, 7.789], [10.147, 10.115, 5.687], [5.003, 0.852, 5.452], [6.399, 9.363, 12.309], [0.244, 7.963, 9.927], [0.218, 3.897, 7.708], [0.553, 10.237, 14.281], [2.128, 1.486, 11.906], [9.927, 5.966, 6.272], [1.153, 6.205, 8.27], [5.106, 7.655, 10.834], [7.592, 0.254, 5.461], [10.602, 3.989, 16.868], [3.555, 4.084, 8.216], [7.522, 1.264, 10.51], [1.089, 5.988, 13.238], [4.444, 3.841, 14.321], [0.932, 2.404, 11.358], [6.264, 4.364, 6.457], [4.045, 6.465, 11.01], [9.775, 10.328, 9.824], [0.217, 5.548, 10.711], [4.898, 4.13, 9.129], [9.913, 1.846, 11.431], [6.743, 2.852, 6.007], [3.355, 4.049, 6.59], [1.643, 9.521, 15.33], [0.94, 9.397, 7.84], [4.732, 4.597, 5.901], [8.635, 9.6, 5.989], [7.441, 8.45, 9.932], [4.782, 9.273, 22.487], [5.968, 2.295, 18.718], [8.775, 9.314, 18.811], [3.452, 2.246, 18.734], [9.884, 4.048, 18.951], [7.551, 0.526, 24.247], [2.253, 9.271, 22.281], [1.011, 2.273, 23.869], [7.55, 7.529, 24.259], [0.826, 7.515, 20.35], [7.55, 4.022, 24.253], [5.107, 4.027, 24.296], [4.715, 0.591, 18.917], [5.107, 7.521, 24.298], [4.786, 2.275, 22.482], [8.598, 7.514, 20.653], [8.664, 0.586, 20.646], [8.648, 4.055, 20.639], [3.4, 4.064, 20.634], [3.524, 9.395, 18.734], [6.256, 2.274, 23.876], [10.029, 9.272, 22.49], [4.755, 3.902, 19.002], [8.714, 2.338, 18.738], [7.311, 2.298, 20.211], [5.109, 0.526, 24.298], [7.502, 5.782, 22.298], [6.254, 9.273, 23.879], [0.849, 9.124, 18.376], [5.966, 9.354, 18.168], [9.891, 0.59, 18.931], [1.005, 5.774, 23.872], [2.049, 2.255, 20.159], [2.105, 9.225, 20.146], [3.401, 0.549, 20.645], [3.668, 7.523, 22.767], [6.25, 5.774, 23.879], [0.85, 4.076, 20.344], [0.914, 0.422, 20.269], [8.915, 7.525, 22.78], [0.642, 5.888, 18.435], [7.5, 9.275, 22.294], [7.143, 5.806, 20.212], [4.785, 5.775, 22.479], [10.363, 4.027, 24.3], [1.0, 6.601, 15.8], [2.304, 7.526, 24.245], [6.138, 0.449, 20.371], [10.031, 5.777, 22.486], [2.042, 5.762, 20.123], [7.299, 9.317, 20.182], [3.406, 7.374, 20.385], [3.671, 4.024, 22.764], [3.88, 1.136, 14.236], [8.584, 5.787, 18.729], [2.257, 2.276, 22.281], [6.156, 4.006, 20.526], [2.304, 4.02, 24.238], [4.764, 7.653, 18.564], [3.672, 0.524, 22.764], [8.918, 4.026, 22.779], [10.364, 0.525, 24.298], [10.033, 2.277, 22.486], [1.009, 9.271, 23.871], [2.785, 7.345, 17.451], [8.921, 0.525, 22.776], [2.304, 0.521, 24.235], [2.283, 1.406, 16.599], [9.784, 7.507, 18.977], [2.254, 5.78, 22.285], [10.362, 7.522, 24.303], [7.506, 2.279, 22.292], [9.648, 9.515, 14.587], [6.504, 0.51, 14.699], [5.254, 5.385, 15.548], [1.772, 5.243, 16.782], [2.752, 4.89, 13.685], [1.013, 9.837, 12.791], [5.978, 9.83, 16.023], [8.812, 7.08, 14.417], [0.701, 2.286, 18.588], [5.108, 3.977, 16.796], [5.522, 5.762, 18.923], [2.107, 3.718, 15.53], [6.768, 5.501, 14.332], [1.385, 8.292, 16.698], [7.543, 8.763, 15.996], [3.935, 2.325, 15.731], [9.852, 7.983, 16.77], [5.419, 6.852, 16.672], [7.341, 6.934, 12.141], [3.624, 9.807, 12.278], [9.982, 0.758, 16.898], [4.837, 9.08, 14.848], [2.933, 4.937, 18.304], [5.135, 0.012, 13.264], [6.114, 7.706, 20.18], [0.495, 1.34, 14.54], [0.64, 2.092, 16.352]]}, "run_times": ["melt and quench of 2 cells with the learned potential PET-MAD, 64 runs (171 atoms): 4,089 to 6,558 s each on 4 vCPUs (AMD EPYC).", "r²SCAN relaxation, 128 runs (171 atoms): 105 to 1,025 s each on 16 vCPUs (AMD EPYC, Intel Xeon).", "HSE06 single point, 4 runs (171 atoms): 503 to 756 s each on 16 vCPUs (AMD EPYC)."]}